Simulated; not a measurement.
{"formula": "CaIn2S4", "space_group": "Cccm", "property": "point defect", "of": {"defect": "interstitial H"}, "method": {"name": "DD-RSH-CAM supercell at one k-point, with the atoms held where r²SCAN left them after a search in PBEsol, and corrected for its size", "program": "VASP 6.6.1, with our DFT code for the band gap and the permittivities, and pydefect 0.10.1 for the correction", "known_error": "Hydrogen's levels were 0.13 eV from measured ones on average in eight semiconductors, though in wide gaps it came out deep where a shallow state is also seen."}, "notes": ["Charges from +1 to −1 were calculated, in a supercell of 56 atoms whose images lie 12.1 Å apart. There, at one mean-value k-point, away from Γ, VASP relaxed eleven defect structures with PBEsol, and then, with r²SCAN, the best at each charge that the defect held. A relaxation stops, often at its first step in the second functional, once it is predicted to gain under 4 meV more in the first or 8 meV in the second, and that gain is counted. One that runs out of steps may have up to 50 meV left. The size correction (after Kumagai and Oba) uses a static permittivity of 10.2 to 14.9 by axis.", "VASP then ran DD-RSH-CAM on four of the defect's structures and on the perfect cell, with the atoms held. Those are the states that were stable in r²SCAN or might become so, and the hybrid hasn't tested any other charge. The valence-band top is the perfect cell's highest level, moved by r²SCAN's step from its k-point to the true top, and the gap of 3.6 eV is DD-RSH-CAM's by our DFT code. DD-RSH-CAM's share of exact exchange falls from 100% at short range to 18% at long range, which is the inverse of the crystal's electronic permittivity, and is half way between at 0.4 Å.", "Only its likeliest places were calculated, so a lower one may have been missed. Only the nearest neighbours are listed, so longer bonds may be left out.", "The remaining notes are on the crystal's structure and ground state.", "The gap in r²SCAN is typically 20 to 30% too narrow, by our tests."], "structure": {"cell": {"a": 6.544, "b": 10.208, "c": 10.259}, "sites": [["Ca", "4a", 0, 0, 0.25], ["In", "8l", 0.0036, 0.2813, 0], ["S", "8k", 0.25, 0.25, 0.1818], ["S", "8l", 0.2117, 0.9292, 0]], "relaxed_in": "r²SCAN", "starting_structure": "a calculated one from the Open Quantum Materials Database"}, "values": {"host_band_gap_eV": 3.59, "stable_charges": [1, -1], "transition_levels": [{"charges": "+1/-1", "above_valence_band_eV": 2.7, "below_conduction_band_eV": 0.9}]}, "ground_state": {"method": "r²SCAN", "program": "our DFT code", "energy_above_hull_meV_per_atom": 41, "magnetic_order": "none"}, "notes_on_the_results": {"notes": ["As the Fermi level rises through the gap, the defect's charge goes from +1 to −1. (+1/−1) lies 2.70 eV above the valence-band top and 0.90 eV below the conduction-band bottom. It takes more than one electron at once (negative U), and there the charge 0 lies 0.35 eV higher.", "Counting from the valence-band top, the study from r²SCAN's energies, in HSE06's gap of 3.1 eV, has (+1/−1) at 2.26 eV. That puts (+1/−1) 0.85 eV below HSE06's conduction-band bottom.", "At a charge of +1, it has 1 S at 1.36 Å. At a charge of −1, it has 1 In at 1.80 Å."]}, "run_times": {"this_property": ["Our DFT code, r²SCAN DFPT permittivity and Born charges with their ground state (14 atoms, 48 k-points, further k-points of its own for the field's response): 19 s on 16 vCPUs (AMD EPYC).", "Our DFT code, RPA@r²SCAN dielectric matrix at one q-point with its ground state (14 atoms, 3 k-points, 1,429 empty bands, 150 eV screening cutoff): 50 s on 16 vCPUs (Intel Xeon).", "Our DFT code, DD-RSH-CAM single point (14 atoms, 32 k-points): 80 s on 16 vCPUs (Intel Xeon).", "Our DFT code, DD-RSH-CAM's screened stand-in single point with band energies (14 atoms, 32 k-points, bands at 4 k-points): 1.7 min on 16 vCPUs (Intel Xeon).", "Our DFT code, r²SCAN single point (14 atoms, 32 k-points): 16 s on 4 vCPUs (Intel Xeon).", "Our DFT code, HSE06 single point with band energies (14 atoms, 32 k-points, bands at 4 k-points): 4.3 min on 16 vCPUs (Intel Xeon).", "Our DFT code, r²SCAN single point with band energies (14 atoms, 75 k-points, bands at 4 k-points): 28 s on 4 vCPUs (Intel Xeon).", "Our DFT code, r²SCAN DFPT Γ-point phonons, permittivity and Born charges with their ground state (14 atoms, 48 k-points, further k-points of its own for the field's response): 32 s on 16 vCPUs (AMD EPYC).", "pydefect, finite-size charge corrections, 22 runs: 2 to 4 s each on 4 vCPUs, summing to 58 s.", "Its runs, timed or not, include those on the perfect crystal, and the semilocal search for the defect's structures."]}}